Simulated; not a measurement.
{"formula": "Ba2SnGe", "space_group": "P2_1/m", "property": "optical response and colour of a metal", "method": {"name": "r²SCAN", "program": "dft", "known_error": "In our tests on 21 metals, its reflectance near 633 nm missed the measured one by 4 percentage points in the median, but by 19 to 28 in copper, TiN and AuAl₂, and in an earlier test by 38 in VN."}, "notes": ["The spectrum is that of independent particles, without local fields or spin–orbit coupling. The free electrons' damping isn't calculated, but taken as 0.1 eV. The transitions between bands are smeared by 0.1 eV, and their lifetimes, which would smooth peaks and dips, are left out.", "A reflectance is a flat surface's at normal incidence, and the colour is that of its mirror reflection in daylight. They and ε are means over polarisations. The film is free-standing and has that mean ε, and the sunlight is AM1.5G. The sphere is far smaller than the wavelength, and a value for a range is a mean over photon energy.", "The lowest plasmon is taken as the first energy at which ε₁ rises through zero with an ε₂ under 2, or under 5 if that zero is sharp. The strongest peak of energy loss can lie far higher. Over 8 eV ε₁ often grazes zero, so the plasmon can be many eV wide, and another zero could have counted. Its energy hasn't been tested against measurement."], "structure": {"cell": {"a": 6.718, "b": 4.509, "c": 9.999, "beta": 105.08}, "sites": [["Ba", "2e", 0.1953, 0.25, 0.427], ["Ba", "2e", 0.7124, 0.25, 0.937], ["Sn", "2e", 0.6455, 0.25, 0.2833], ["Ge", "2e", 0.1485, 0.25, 0.7858]], "relaxed_in": "r²SCAN", "starting_structure": "a calculated one from the Alexandria database"}, "values": {"unscreened_plasma_energy_of_free_electrons_eV": 1.74, "least_unscreened_plasma_energy_over_polarisations_eV": 0.81, "polarisation_of_plasmon_and_onset": "in the direction in which the crystal conducts best", "lowest_plasmon_eV": 10.07, "interband_onset_eV": null, "reflectance_percent": {"450 nm": 46, "550 nm": 41, "633 nm": 42, "650 nm": 41}, "permittivity_at_633_nm": {"ε1": 10, "ε2": 15}, "interband_ε2": {"0.5 eV": 15, "0.75 eV": 17, "1 eV": 7.1, "1.25 eV": 5.1, "1.5 eV": 6.3, "2 eV": 15, "3 eV": 14, "5 eV": 5.5}, "colour_CIELAB": {"L*": 71, "a*": 2, "b*": -5, "C*": 5}, "sunlight_absorbed_by_an_opaque_piece_percent": 60, "daylight_through_a_10_nm_film_percent": 32, "width_of_hyperbolic_range_eV": 0.0, "absorption_of_a_small_sphere_in_water_um2_per_um3": {"400 to 700 nm": 12, "700 to 1350 nm": 4.5}, "mean_interband_ε2_from_800_to_2500_nm": 9.6}, "ground_state": {"method": "r²SCAN", "program": "dft", "energy_above_hull_meV_per_atom": 14, "magnetic_order": "none"}, "notes_on_the_results": {"notes": ["The free electrons' plasma energy is 1.74 eV (2.4 along b, 1.7 at 39° from c and 0.8 at 24° from a). The plasmon is given for light polarised in the direction in which the crystal conducts best. That polarisation's ε₁ first rises through zero at 0.43 eV, but with an ε₂ of 23 that is too damped to count as a plasmon. The lowest zero that is sharp, or has little loss, is the plasmon at 10.07 eV.", "Up to 8 eV, the mean ε₂ of the transitions between bands has local peaks of 18 at 0.7 eV, 15 at 2.0 eV and 16 at 2.8 eV. For light polarised in the direction in which the crystal conducts best, the ε₂ of the transitions between bands is already over 1 at 0.3 eV, the lowest energy that is looked at, so no onset is given. A clear window, in which it stays under 1 just above the plasmon, is looked for only where the plasmon lies under 5 eV.", "At 633 nm, by axis, ε is 7.5 + 8.3i at 37° from c, 12 + 25i along b and 12 + 11i at 22° from a. Depending on the polarisation, the reflectance runs from 33 to 53%, a contrast of 20 points.", "Between 0.5 and 5 eV, a small sphere of it in water absorbs with its most prominent peak at 0.99 eV, where its cross-section for each volume is 5.9 μm² per μm³ and ε is −0.41 + 8.0i for the polarisation that absorbs most. By 5 eV that cross-section has risen further, to 90. The sphere's plasmon needs ε₁ near −3.5 and a small ε₂.", "From 2.79 eV to 4.21 eV, ε₁ is negative for one polarisation and positive for another, and that is the widest of several such stretches. But to count as hyperbolic it has to be larger in size than ε₂ in both, and no such range is 0.05 eV wide. Within that stretch it comes nearest at 3.01 eV, where ε is −4.0 + 13i along b and 4.0 + 13i at 40° from c."]}, "run_times": {"this_property": ["r²SCAN single point with independent-particle optics (8 atoms, 240 k-points, 120-point k-mesh for the optics, 147 bands, k·p interpolation between the k-points): 2.3 min on 4 vCPUs (AMD EPYC)."]}}